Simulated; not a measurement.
{"formula": "Sc2Mo2C3", "space_group": "C2/m", "property": "plasma frequency and Fermi velocity", "method": {"name": "r²SCAN", "program": "The DFT code and BoltzTraP2 26.3.1", "known_error": "In our tests on 28 metals, its plasma frequencies missed the measured ones by 13% in the median and were mostly too high, most of all in the magnets Fe and FeSn, at 1.7 and 2.6 times the measured."}, "notes": ["BoltzTraP2 interpolated the bands from 1771 irreducible k-points. The sums over the Fermi surface are at 300 K, without spin–orbit coupling. The plasma frequency is Drude's, unscreened. All electrons are taken to have one mean free path λ, which isn't calculated. Correlations that make electrons heavier are left out."], "caution": "The crystal's structure or ground state is in some doubt; see the notes after the results.", "values": {"plasma_frequency_eV": 2.64, "rms_fermi_velocity_1e5_m_per_s": 3.77, "resistivity_times_mean_free_path_1e-16_ohm_m2": 29.2, "lowest_plasma_frequency_eV": 2.08, "highest_plasma_frequency_eV": 3.26, "resistivity_times_mean_free_path_along_best_axis_1e-16_ohm_m2": 18.9, "resistivity_times_mean_free_path_along_worst_axis_1e-16_ohm_m2": 49.7}, "structure": {"cell": {"a": 11.106, "b": 3.259, "c": 5.44, "beta": 111.77}, "sites": [["Sc", "4i", 0.3791, 0, 0.69], ["Mo", "4i", 0.1433, 0, 0.8551], ["C", "2a", 0, 0, 0], ["C", "4i", 0.271, 0, 0.2547]], "relaxed_in": "r²SCAN", "starting_structure": "a calculated one from the Alexandria database"}, "ground_state": {"method": "r²SCAN", "program": "dft", "energy_above_hull_meV_per_atom": 48, "magnetic_order": "none"}, "notes_on_the_results": {"notes": ["The plasma frequency is 3.26 eV at 6° from [10−1], 2.42 along b and 2.08 at 27° from the normal to the ab plane, with a root mean square of 2.64. On their own k-mesh, these sums have 0.24 states per eV and atom at the Fermi level.", "The resistivity times λ is 18.9 × 10⁻¹⁶ Ω m² at 3° from [10−1], 33.4 along b and 49.7 at 24° from the normal to the ab plane, with a harmonic mean of 29.2.", "The remaining notes are on the crystal's structure and ground state.", "The crystal lies 48 meV per atom above another structure of this formula, one from OQMD in space group C2/m too but with its atoms arranged differently."]}, "run_times": {"this_property": ["r²SCAN single point with band energies, 5 runs (7 atoms, 525 k-points): from 6 s (bands at 262 k-points) to 22 s (bands at 1,771 k-points) on 16 vCPUs (AMD EPYC), summing to 50 s.", "BoltzTraP2, band interpolation and Boltzmann transport, 3 runs (7 atoms, 4 bands): from 3 s (262 irreducible k-points) to 14 s (1,771 irreducible k-points) on 4 vCPUs (AMD EPYC), summing to 21 s.", "Together these used 15 vCPU-minutes."]}}